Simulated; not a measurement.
{"formula": "Nb2NiSn", "space_group": "P4/mmm", "property": "optical response and colour of a metal", "method": {"name": "r²SCAN", "program": "dft", "known_error": "In our tests on 21 metals, its reflectance near 633 nm missed the measured one by 4 percentage points in the median, but by 19 to 28 in copper, TiN and AuAl₂, and in an earlier test by 38 in VN."}, "notes": ["The spectrum is that of independent particles, without local fields or spin–orbit coupling. The free electrons' damping isn't calculated, but taken as 0.1 eV. The transitions between bands are smeared by 0.1 eV, and their lifetimes, which would smooth peaks and dips, are left out.", "A reflectance is a flat surface's at normal incidence, and the colour is that of its mirror reflection in daylight. They and ε are means over polarisations. The film is free-standing and has that mean ε, and the sunlight is AM1.5G. The sphere is far smaller than the wavelength, and a value for a range is a mean over photon energy.", "The lowest plasmon is taken as the first energy at which ε₁ rises through zero with an ε₂ under 2, or under 5 if that zero is sharp. The strongest peak of energy loss can lie far higher. Over 8 eV ε₁ often grazes zero, so the plasmon can be many eV wide, and another zero could have counted. Its energy hasn't been tested against measurement."], "values": {"unscreened_plasma_energy_of_free_electrons_eV": 4.78, "least_unscreened_plasma_energy_over_polarisations_eV": 3.43, "polarisation_of_plasmon_and_onset": "across c", "lowest_plasmon_eV": 19.04, "interband_onset_eV": null, "reflectance_percent": {"450 nm": 46, "550 nm": 49, "633 nm": 53, "650 nm": 55}, "permittivity_at_633_nm": {"ε1": -2.0, "ε2": 17}, "interband_ε2": {"0.5 eV": 92, "0.75 eV": 43, "1 eV": 34, "1.25 eV": 29, "1.5 eV": 23, "2 eV": 16, "3 eV": 14, "5 eV": 14}, "plasmonic_quality_−ε1/ε2_at_633_nm": 0.12, "colour_CIELAB": {"L*": 76, "a*": 1, "b*": 4, "C*": 4}, "sunlight_absorbed_by_an_opaque_piece_percent": 39, "daylight_through_a_10_nm_film_percent": 27, "width_of_hyperbolic_range_eV": 0.0, "absorption_of_a_small_sphere_in_water_um2_per_um3": {"400 to 700 nm": 16, "700 to 1350 nm": 4.9}, "mean_interband_ε2_from_800_to_2500_nm": 38}, "structure": {"cell": {"a": 3.899, "c": 4.391}, "sites": [["Nb", "2e", 0, 0.5, 0.5], ["Ni", "1a", 0, 0, 0], ["Sn", "1c", 0.5, 0.5, 0]], "relaxed_in": "r²SCAN", "starting_structure": "a calculated one from the Alexandria database"}, "ground_state": {"method": "r²SCAN", "program": "dft", "energy_above_hull_meV_per_atom": 111, "magnetic_order": "none"}, "notes_on_the_results": {"notes": ["The free electrons' plasma energy is 4.78 eV (5.3 across c and 3.4 along c). The plasmon is given for light polarised across c, where the crystal conducts best. That polarisation's ε₁ first rises through zero at 2.17 eV, but with an ε₂ of 17 that is too damped to count as a plasmon. The lowest zero that is sharp, or has little loss, is the plasmon at 19.04 eV.", "Up to 8 eV, the mean ε₂ of the transitions between bands has a local peak of 17 at 4.7 eV. For light polarised across c, the ε₂ of the transitions between bands is already over 1 at 0.3 eV, the lowest energy that is looked at, so no onset is given. A clear window, in which it stays under 1 just above the plasmon, is looked for only where the plasmon lies under 5 eV.", "The absorption of a small sphere of it in water has no strong, clear peak between 0.5 and 5 eV, but rises to 37 μm² per μm³ by 5 eV. The sphere's plasmon needs ε₁ near −3.5 and a small ε₂.", "From 0.82 eV to 1.38 eV, ε₁ is negative for one polarisation and positive for another, and that is the widest of several such stretches. But to count as hyperbolic it has to be larger in size than ε₂ in both, and no such range is 0.05 eV wide. Within that stretch it comes nearest at 1.08 eV, where ε is −28 + 33i across c and 4.0 + 34i along c."]}, "run_times": {"this_property": ["r²SCAN single point with independent-particle optics (4 atoms, 864 k-points, 66 bands, k·p interpolation between the k-points): 42 s on 4 vCPUs (AMD EPYC)."]}}